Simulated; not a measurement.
{"formula": "Sr2MgCu3Sn4", "space_group": "P-4m2", "property": "orbital make-up of the electronic states", "method": {"name": "r²SCAN, with Löwdin's projections of the states", "program": "our DFT code", "known_error": "In our tests on 61 crystals, our DFT code and VASP agreed within 0.05 eV on a centre and 1 point on a share nine times in ten, but another choice of orbitals often changes a share by 10 to 60% of itself, and typically moves a centre by 0.1 eV, or by 0.3 for an early metal's d and 0.7 for a metal's p."}, "notes": ["Our DFT code projects the states on free atoms' orbitals, made orthogonal by Löwdin's method, and our own script averages over energy, so counts and shares are approximate.", "A shell's centre is the mean energy of the middle 80% of its filled states, over all its element's atoms, and its marks are the means around their 10% and 90% points. Its count includes its share of the bonds, so a formally empty shell has one too.", "Energies are from the Fermi level, and states are counted down to −12 eV, or −17 for Sn 5s and Sn 5p. A shell may have gaps between its marks, so its centre is a mean and needn't be a level. Weight in a distant band can pull a mark far out, and the centre too.", "Densities of states are of both spins, and are converged to about 5%, except beside narrow peaks and in dips. Those at the Fermi level are averaged over about 0.1 eV, so beside a steep edge they take in its tail.", "The rest of the states lies in shells that aren't named, such as most elements' outer s, or in no orbital, as between the atoms. Most metals' empty p shells aren't projected on, so their neighbours' counts and shares take in part of that weight.", "The empty d shell of Sr is projected on for the shares, and not for the counts.", "The d shell of Sr is wide enough to take in part of the neighbours' states, so its weight at the Fermi level can be too high.", "These states are calculated without spin–orbit coupling, which would split Sn 5p."], "values": {"filled_shells": {"Cu 3d": {"electrons_per_atom": 9.8, "centre_eV": -3.03, "lower_mark_eV": -3.7, "upper_mark_eV": -2.2}, "Sn 5s": {"electrons_per_atom": 1.6, "centre_eV": -7.29, "lower_mark_eV": -9.4, "upper_mark_eV": -2.6}, "Sn 5p": {"electrons_per_atom": 3.5, "centre_eV": -2.38, "lower_mark_eV": -5.3, "upper_mark_eV": -0.5}}, "states_at_the_fermi_level_per_eV_per_atom": 0.37, "mean_states_per_eV_per_atom_in_ranges_from_the_fermi_level": {"−1.5 to 0 eV": 0.52, "−0.3 to 0 eV": 0.37, "0 to 0.3 eV": 0.38, "0 to 1.5 eV": 0.24}, "shares_at_the_fermi_level_percent": {"Sn 5p": 59, "Sr 4d": 16, "Cu 3d": 11, "Sn 5s": 6, "the rest": 8}, "states_at_the_fermi_level_per_eV_per_atom_of_its_element": {"Sr 4d": 0.3, "Cu 3d": 0.13, "Sn 5s": 0.051, "Sn 5p": 0.55}}, "structure": {"cell": {"a": 4.523, "c": 11.391}, "sites": [["Sr", "2g", 0, 0.5, 0.2546], ["Mg", "1a", 0, 0, 0], ["Cu", "1b", 0.5, 0.5, 0], ["Cu", "2g", 0, 0.5, 0.6296], ["Sn", "1c", 0.5, 0.5, 0.5], ["Sn", "1d", 0, 0, 0.5], ["Sn", "2g", 0, 0.5, 0.8571]], "relaxed_in": "r²SCAN", "starting_structure": "a calculated one from the Alexandria database"}, "ground_state": {"method": "r²SCAN", "program": "our DFT code", "energy_above_hull_meV_per_atom": 36, "magnetic_order": "none"}, "notes_on_the_results": {"notes": ["Within 1.5 eV of the Fermi level the density of states, per eV and atom and averaged over about 0.1 eV, is highest (0.62) at −1.05 eV. Within 1.5 eV of the Fermi level it is lowest (0.12) at +0.95 eV."]}, "run_times": {"this_property": ["Our DFT code, r²SCAN single point with density of states, 2 runs (10 atoms, 192 k-points, 1,350-point k-mesh for the density of states): 53 to 75 s each on 16 vCPUs (Intel Xeon).", "Of these, the runs added for the analysis of the shells (methods run: r²SCAN) used 20 vCPU-minutes.", "Of these, the runs added for the analysis of the Fermi level (methods run: r²SCAN) used 14 vCPU-minutes.", "A calculation may also rest on runs that weren't added for it."]}}